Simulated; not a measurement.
{"formula": "CsC2AsH6Se2", "space_group": "C2/c", "property": "large polarons", "method": {"name": "r²SCAN, by Fröhlich's model and Feynman's solution of it, from the band masses, the Born charges and the vibrations at Γ", "program": "dft", "known_error": "In our tests on six simple semiconductors and halides, the electrons' coupling lay within 20% of the value that follows from measurements in five (listed by Devreese, arXiv:cond-mat/0004497) and was half of it in CuCl (whose measured phonon we took from memory), and holes, edges of d or f bands and compounds of Pb, Bi or Po weren't tested."}, "notes": ["Spin–orbit coupling is left out. Where an edge is made of the levels of As or Se, other than s levels, it can change that carrier's mass severalfold, and the other values change with the mass.", "Masses are in electron masses, at the polar phonons' energy from each band edge, and α is the Fröhlich coupling. The model leaves out short-range forces, which can trap a carrier whatever its α.", "The remaining notes are on the crystal's structure and ground state.", "The gap in r²SCAN is typically 20 to 30% too narrow, by our tests."], "caution": "Some of these results are doubtful; see the notes after them.", "values": {"electron_frohlich_coupling": null, "electron_polaron_binding_meV": null, "electron_polaron_mass_m_e": null, "hole_frohlich_coupling": null, "hole_polaron_binding_meV": null, "hole_polaron_mass_m_e": null, "mean_longitudinal_polar_phonon_meV": null}, "structure": {"cell": {"a": 9.955, "b": 10.143, "c": 9.826, "beta": 116.33}, "sites": [["Cs", "4e", 0, 0.1084, 0.25], ["C", "8f", 0.1338, 0.4451, 0.9064], ["As", "4e", 0, 0.6729, 0.25], ["H", "8f", 0.0676, 0.4812, 0.4304], ["H", "8f", 0.1996, 0.3876, 1.0081], ["H", "8f", 0.2058, 0.4925, 0.8636], ["Se", "8f", 0.137, 0.2102, 0.6574]], "relaxed_in": "r²SCAN", "starting_structure": "a measured one from the Crystallography Open Database"}, "ground_state": {"method": "r²SCAN", "program": "dft", "energy_above_hull_meV_per_atom": 70, "magnetic_order": "none"}, "notes_on_the_results": {"notes": ["A polar vibration is so soft that the coupling depends on small errors in the forces. The lowest polar one lies at 36 cm⁻¹, and its kinetic energy is 30% Se, 27% Cs, 22% C and 14% As. Adding (2.5 meV)² to the square of each vibration's energy changes the coupling by more than our limit of 8%.", "ε∞ is 3.18 and ε₀ is 4.84, and 1/ε∞ − 1/ε₀, as a mean over directions, is 0.108. The longitudinal polar modes that screen most lie between 8 and 41 meV. One mean stands for them only roughly. Of all this, only ε∞ counts as a value.", "Electrons, at Γ: the conductivity mass is 0.58, and α uses ⟨√m⟩² = 0.63. Summed over the polar modes, α is 3.06, and with a mean phonon of 12 meV the length √(ħ/2mω) is 22.4 Å. The polaron is bound by 38.5 meV, and its mass is 1.2. By direction and band, the masses run from about 0.33 to 1.1 or more, so one mass stands for them only roughly. None of these numbers for the electrons counts as a value, since they rest on that soft vibration.", "Holes, at Γ: the conductivity mass is 1.5, and α uses ⟨√m⟩² = 1.8. Summed over the polar modes, α is 5.22, and with a mean phonon of 12 meV the length √(ħ/2mω) is 13.2 Å. The polaron is bound by 67.7 meV, and its mass is 14. With the band's anisotropy, the coupling is taken to add to the polaron's mass as α = 6.46 would in a round band. By direction and band, the masses run from about 0.68 to 4.6 or more, so one mass stands for them only roughly. The polaron's mass is unsure, since at so strong a coupling it rises steeply with any error in α, and the carrier may trap itself. None of these numbers for the holes counts as a value, since they rest on that soft vibration."]}, "run_times": {"this_property": ["r²SCAN DFPT Γ-point phonons, permittivity and Born charges with their ground state (24 atoms, 32 k-points, further k-points of its own for the field's response): 62 s on 16 vCPUs (AMD EPYC).", "r²SCAN single point with band energies (24 atoms, 30 k-points, bands at 105 k-points): 16 s on 16 vCPUs (AMD EPYC).", "Together these used 21 vCPU-minutes."]}}